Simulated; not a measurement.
{"material": "amorphous Co₈₄Ta₁₀W₆", "nominal_atomic_percent": {"Co": 84.0, "Ta": 10.0, "W": 6.0}, "how_its_cells_were_made": "The learned potential PET-OMat-S 1.0 cooled 4 melts of about 100 atoms (starting temperature 1800 to 2200 K) at 14 to 51 K/ps, with its pressure corrected to DFT's, to 45% of their starting temperature, and then to 300 K in a few ps. VASP, in r²SCAN at one k-point, with collinear spin from a ferromagnetic start, then relaxed each glass's atoms and volume at 0 K. So fast a quench leaves more disorder than a real glass has, and the composition may really crystallise or unmix.", "cell": "Number 3 of 3. One cell's values scatter about the glass's.", "atoms_in_the_cell": {"Co": 84, "Ta": 10, "W": 6}, "structure": {"method": "A learned potential's quench, relaxed in r²SCAN by VASP.", "cubic_cell_side_angstrom": 10.582, "positions_angstrom": {"Co": [[1.83, 2.26, 5.09], [10.17, 8.61, 9.69], [3.65, 9.47, 3.87], [8.17, 7.45, 2.19], [10.37, 5.81, 5.11], [1.83, 4.87, 8.26], [6.41, 0.61, 5.69], [7.09, 8.3, 0.1], [6.35, 6.28, 1.29], [4.49, 8.33, 10.25], [2.61, 7.3, 8.85], [0.8, 2.68, 10.46], [6.61, 2.46, 4.29], [10.35, 1.11, 4.21], [1.57, 4.54, 5.94], [6.96, 7.52, 8.43], [0.24, 7.17, 2.95], [3.93, 5.32, 9.03], [3.79, 6.31, 0.58], [2.95, 1.27, 3.13], [3.1, 4.14, 4.17], [0.21, 1.08, 6.64], [7.91, 5.17, 8.19], [6.71, 6.39, 3.73], [4.45, 9.93, 5.96], [6.4, 2.91, 6.64], [8.42, 9.26, 8.43], [5.02, 1.21, 7.7], [9.76, 8.8, 1.25], [7.49, 0.79, 7.85], [7.97, 0.57, 3.84], [9.52, 3.52, 1.44], [2.78, 8.27, 6.18], [4.04, 0.32, 9.87], [9.97, 4.4, 9.72], [2.31, 1.03, 0.75], [8.22, 10.44, 10.48], [2.74, 3.39, 1.65], [4.46, 5.58, 2.74], [10.18, 4.87, 7.36], [1.75, 4.97, 10.57], [1.18, 6.71, 6.9], [3.72, 9.83, 1.49], [5.87, 10.23, 0.76], [8.88, 2.83, 3.52], [5.34, 4.46, 4.83], [2.75, 1.01, 6.91], [0.35, 6.52, 9.17], [3.03, 7.7, 2.51], [4.75, 7.75, 7.63], [10.28, 5.86, 1.03], [8.44, 1.84, 5.78], [0.9, 2.82, 7.96], [7.03, 7.2, 6.0], [5.69, 3.69, 8.75], [8.98, 2.03, 10.3], [7.16, 1.82, 1.72], [2.07, 5.63, 2.18], [0.16, 0.22, 0.15], [5.49, 8.25, 2.32], [8.99, 5.4, 3.01], [8.77, 7.34, 4.51], [4.75, 3.02, 2.92], [0.4, 8.14, 5.19], [7.63, 9.69, 2.11], [3.49, 9.62, 8.11], [2.11, 9.4, 10.21], [10.27, 3.2, 5.68], [6.56, 9.24, 6.82], [1.71, 0.82, 8.94], [8.6, 6.63, 10.06], [3.38, 5.96, 6.59], [4.34, 1.79, 5.06], [9.63, 9.34, 3.59], [4.59, 1.63, 1.17], [2.14, 6.48, 4.45], [5.05, 4.07, 0.64], [5.96, 6.02, 9.71], [0.79, 1.94, 2.28], [9.82, 0.52, 8.62], [1.5, 7.45, 0.66], [6.81, 8.99, 4.3], [6.0, 9.74, 9.01], [9.36, 0.78, 1.93]], "Ta": [[8.99, 9.92, 5.97], [1.27, 9.72, 2.38], [0.55, 4.15, 3.44], [4.69, 7.29, 4.8], [8.11, 4.61, 5.35], [3.67, 3.39, 6.85], [3.37, 2.79, 9.65], [0.91, 9.25, 7.68], [9.25, 7.17, 7.19], [5.76, 5.47, 7.06]], "W": [[8.75, 2.92, 7.99], [5.49, 0.37, 3.22], [6.33, 1.71, 9.9], [7.55, 4.15, 10.52], [1.64, 10.25, 5.06], [6.88, 4.23, 2.6]]}}, "density": {"method": "The volume that VASP's r²SCAN gave after the learned potential's quench.", "known_error": "Against 31 measured amorphous metals it was 3% high on average, and its root-mean-square error in a change was 9%.", "g_per_cm3": 11.0}}